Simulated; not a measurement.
{"formula": "Y6Pt2Se3S", "space_group": "C2/m", "property": "optical response and colour of a metal", "method": {"name": "r²SCAN", "program": "dft", "known_error": "In our tests on 21 metals, its reflectance near 633 nm missed the measured one by 4 percentage points in the median, but by 19 to 28 in copper, TiN and AuAl₂, and in an earlier test by 38 in VN."}, "notes": ["The spectrum is that of independent particles, without local fields or spin–orbit coupling. The free electrons' damping isn't calculated, but taken as 0.1 eV. The transitions between bands are smeared by 0.1 eV, and their lifetimes, which would smooth peaks and dips, are left out.", "A reflectance is a flat surface's at normal incidence, and the colour is that of its mirror reflection in daylight. They and ε are means over polarisations. The film is free-standing and has that mean ε, and the sunlight is AM1.5G. The sphere is far smaller than the wavelength, and a value for a range is a mean over photon energy. The dip is the lowest clear local minimum from 390 to 750 nm, and its place is only rough.", "The lowest plasmon is taken as the first energy at which ε₁ rises through zero with an ε₂ under 2, or under 5 if that zero is sharp. The strongest peak of energy loss can lie far higher."], "structure": {"cell": {"a": 6.96, "b": 12.079, "c": 7.281, "beta": 108.48}, "sites": [["Y", "4i", 0.2375, 0, 0.2329], ["Y", "8j", 0.2473, 0.3301, 0.231], ["Pt", "4g", 0, 0.1672, 0], ["Se", "2c", 0, 0, 0.5], ["Se", "4h", 0, 0.3374, 0.5], ["S", "2b", 0, 0.5, 0]], "relaxed_in": "r²SCAN", "starting_structure": "a calculated one from the Alexandria database"}, "values": {"unscreened_plasma_energy_of_free_electrons_eV": 2.3, "least_unscreened_plasma_energy_over_polarisations_eV": 2.05, "polarisation_of_plasmon_and_onset": "in the direction in which the crystal conducts best", "lowest_plasmon_eV": 1.62, "interband_onset_eV": null, "width_of_clear_window_above_plasmon_eV": 0.0, "reflectance_percent": {"450 nm": 24, "550 nm": 26, "633 nm": 20, "650 nm": 19}, "permittivity_at_633_nm": {"ε1": 3.8, "ε2": 3.9}, "dip_in_reflectance": {"wavelength_nm": 680, "reflectance_percent": 19}, "interband_ε2": {"0.5 eV": 42, "0.75 eV": 29, "1 eV": 18, "1.25 eV": 11, "1.5 eV": 5.2, "2 eV": 3.9, "3 eV": 4.1, "5 eV": 6.8}, "colour_CIELAB": {"L*": 57, "a*": -7, "b*": 0, "C*": 7}, "sunlight_absorbed_by_an_opaque_piece_percent": 60, "daylight_through_a_10_nm_film_percent": 59, "width_of_hyperbolic_range_eV": 0.0, "absorption_of_a_small_sphere_in_water_um2_per_um3": {"400 to 700 nm": 13, "700 to 1350 nm": 16}, "mean_interband_ε2_from_800_to_2500_nm": 19}, "ground_state": {"method": "r²SCAN", "program": "dft", "energy_above_hull_meV_per_atom": 28, "magnetic_order": "none"}, "notes_on_the_results": {"notes": ["The free electrons' plasma energy is 2.30 eV (2.6 at 43° from a, 2.2 along b and 2.0 at 25° from c). The plasmon is given for light polarised in the direction in which the crystal conducts best. With the transitions between bands, the lowest plasmon lies at 1.62 eV, where that polarisation's ε₁ rises through zero and ε₂, with the free electrons' part, is 2.7. With such a loss a zero counts only if its width is under a fifth of its energy, and this one's width is 0.24 eV, which depends on the assumed damping.", "Up to 8 eV, the mean ε₂ of the transitions between bands has local peaks of 5.8 at 2.4 eV, 10 at 3.9 eV and 9.1 at 6.1 eV. For light polarised in the direction in which the crystal conducts best, the ε₂ of the transitions between bands is already over 1 at 0.3 eV, the lowest energy that is looked at, so no onset is given. It is over 1 at the plasmon, so no clear window, in which it would stay under 1, opens there.", "At 633 nm, depending on the polarisation, the reflectance runs from 16 to 25%, a contrast of 9 points.", "Between 0.5 and 5 eV, a small sphere of it in water absorbs with its most prominent peak at 1.58 eV, where its cross-section for each volume is 37 μm² per μm³ and ε is −3.3 + 3.1i for the polarisation that absorbs most. The sphere's plasmon needs ε₁ near −3.5 and a small ε₂.", "From 6.23 eV to 6.48 eV, ε₁ is negative for one polarisation and positive for another, and that is the widest of several such stretches. But to count as hyperbolic it has to be larger in size than ε₂ in both, and no such range is 0.05 eV wide. Within that stretch it comes nearest at 6.41 eV, where ε is −0.38 + 7.8i along b and 0.44 + 9.0i at 50° from c."]}, "run_times": {"this_property": ["r²SCAN single point with independent-particle optics (12 atoms, 240 k-points, 200 bands, k·p interpolation between the k-points): 76 s on 16 vCPUs (AMD EPYC)."]}}